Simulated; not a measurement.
{"formula": "YAlO3", "space_group": "Pmc2_1", "property": "electric field gradients and quadrupole couplings", "method": {"name": "r²SCAN", "program": "dft", "known_error": "In our tests on 74 crystals, 83 quadrupole couplings of various elements lay typically 10% from the measured ones, and within 25% four times in five, though small ones can be far off."}, "notes": ["The gradients are for atoms at rest. Vzz is the tensor's principal value of largest size. A coupling is the size of eQVzz/h, for the isotope's tabulated quadrupole moment Q (Stone, IAEA, INDC(NDS)-0833, 2021). A site's number counts its element's sites in the structure's order.", "The remaining notes are on the crystal's structure and ground state.", "The gap in r²SCAN is typically 20 to 30% too narrow, by our tests."], "caution": "The crystal's structure or ground state is in some doubt; see the notes after the results.", "structure": {"cell": {"a": 3.47, "b": 5.696, "c": 5.535}, "sites": [["Y", "2a", 0, 0.1615, 0], ["Al", "2b", 0.5, 0.3126, 0.4565], ["O", "2a", 0, 0.2378, 0.4056], ["O", "2b", 0.5, 0.0852, 0.7089], ["O", "2b", 0.5, 0.4131, 0.1129]], "relaxed_in": "r²SCAN", "starting_structure": "a calculated one from the Alexandria database"}, "values": {"sites": {"Y": {"Vzz_1e21_V_per_m2": 13.5, "asymmetry": 0.32}, "Al": {"Vzz_1e21_V_per_m2": -2.03, "asymmetry": 0.36, "Vzz_axis": "along a", "isotope": "27Al", "quadrupole_coupling_size_MHz": 7.18, "highest_NQR_line_MHz": 2.1}, "O1": {"Vzz_1e21_V_per_m2": -3.57, "asymmetry": 0.51, "isotope": "17O", "quadrupole_coupling_size_MHz": 2.21, "highest_NQR_line_MHz": 0.634}, "O2": {"Vzz_1e21_V_per_m2": -0.48, "asymmetry": 0.36, "isotope": "17O", "quadrupole_coupling_size_MHz": 0.295, "highest_NQR_line_MHz": 0.086}, "O3": {"Vzz_1e21_V_per_m2": 2.98, "asymmetry": 0.59, "isotope": "17O", "quadrupole_coupling_size_MHz": 1.85, "highest_NQR_line_MHz": 0.523}}}, "ground_state": {"method": "r²SCAN", "program": "dft", "energy_above_hull_meV_per_atom": 79, "magnetic_order": "none"}, "notes_on_the_results": {"notes": ["By Löwdin's projections, Al's p orbital along the axis of Vzz holds 0.45 electrons, and the two across it 0.43 each on average. These counts move charge from anions to cations, so they compare only between sites with like neighbours, and to about 0.03 electron. In our tests an imbalance of under 0.2 electron followed the gradient poorly.", "The remaining notes are on the crystal's structure and ground state.", "The crystal lies 79 meV per atom above another structure of this formula, one from the Materials Project in space group Pnma."]}, "run_times": {"this_property": ["r²SCAN single point with electric field gradients (10 atoms, 350 k-points): 14 s on 4 vCPUs (AMD EPYC).", "r²SCAN single point (10 atoms, 350 k-points): 17 s on 4 vCPUs (AMD EPYC).", "Together these used 2.1 vCPU-minutes."]}}